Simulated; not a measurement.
{"formula": "La3Fe2O10", "space_group": "C2/m", "property": "band gap", "method": {"name": "HSE06, without phonons or spin–orbit coupling", "program": "The DFT code, with its own PAW data", "known_error": "In our tests on 44 magnetic insulators of 3d metals, HSE06 missed the measured gap, mostly an edge of absorption, by 0.7 eV on average, and was usually too wide."}, "notes": ["HSE06 can hold up moments and open a false gap in a compound that is really a metal, as many with one d electron or a mixed valence are.", "The remaining notes are on the crystal's structure and ground state.", "r²SCAN+U can choose the wrong magnetic order, or give one to a crystal that really has none."], "caution": "Some of these results are doubtful; see the notes after them.", "values": {"band_gap_eV": 0.43, "gap_type": null, "least_direct_gap_eV": null, "sizes_of_the_largest_moments_within_atomic_spheres_μB": {"Fe": 2.65, "O": 0.56}}, "structure": {"cell": {"a": 7.715, "b": 7.734, "c": 7.117, "beta": 114.9}, "sites": [["La", "2a", 0, 0, 0], ["La", "4h", 0, 0.2504, 0.5], ["Fe", "4i", 0.3525, 0, 0.8027], ["O", "4i", 0.0954, 0, 0.7213], ["O", "4i", 0.3212, 0, 0.5332], ["O", "4i", 0.3796, 0, 0.0768], ["O", "8j", 0.1505, 0.2623, 0.224]], "relaxed_in": "r²SCAN+U (U = 2.5 eV on Fe)", "starting_structure": "a guess, made by putting other elements into another crystal's structure, and relaxing or resizing it with learned potentials"}, "ground_state": {"method": "r²SCAN+U", "program": "dft", "energy_above_hull_meV_per_atom": 134, "band_gap_eV": 0.0, "magnetic_order": "ferromagnetic"}, "notes_on_the_results": {"notes": ["By itself the majority spin has a gap of 2.42 eV, and the minority spin one of 0.43.", "The band edges were sought over the whole zone, but the least direct gap wasn't.", "HSE06's state is the lowest that the DFT code found in a search among other orbitals, spin states and valences, in the ground state's cell and magnetic order.", "It lies 1.8 meV per atom below the state that HSE06 reaches without a search, which has no gap.", "So the result hangs on a very small difference in energy.", "Atoms of O whose moments are alike in size in r²SCAN+U, at about 0.15 μB, have from 0.11 to 0.56 μB in it.", "Its electrons have less symmetry than the structure, which wasn't relaxed in that state.", "A distortion would probably widen the gap.", "The search can miss a lower state, and doesn't try orders of the charges or orbitals that need a larger cell.", "The gap is from a k-mesh of 100 points, and changes by under 1% on one of 294.", "HSE06's run for the gap ends with other moments than the ground state's: the moment on one O goes from 0.15 to 0.56 μB.", "The remaining notes are on the crystal's structure and ground state.", "The crystal comes out as a metal with its U, which suits insulators: a U favours moments, and an order of charges or orbitals that would open a gap can be missed."]}, "run_times": {"this_property": ["HSE06 single point (15 atoms, 100 k-points, spin-polarised): 4.8 min on 16 vCPUs (Intel Xeon).", "HSE06 search for a lower state of the electrons (15 atoms, 100 k-points, spin-polarised): 16 min on 16 vCPUs (Intel Xeon).", "HSE06 single point with a search for the band edges (15 atoms, 100 k-points, spin-polarised): 2.2 min on 16 vCPUs (Intel Xeon).", "HSE06 single point with a search for the band edges, on a denser k-mesh (15 atoms, 294 k-points, spin-polarised): 8.3 min on 16 vCPUs (Intel Xeon).", "Together these used 8.3 vCPU-hours."]}}